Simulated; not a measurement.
{"formula": "NaBaCrCl6", "space_group": "P312", "property": "magnetic ordering temperature, exchange couplings and magnons", "method": {"name": "r²SCAN+U+rVV10 (U = 1 eV on Cr) fit to collinear orders' energies, with a classical Monte Carlo", "program": "The DFT code and UppASD 6.0.2", "known_error": "On oxides and fluorides with a U it was mostly too low, and came within a quarter of the measured ordering temperature for 7 of 9 in our first test but only 1 of 11 in a second, where it gave 0.1 to 2 times the measured one, and it was far too high for a ferromagnetic iodide."}, "notes": ["These values belong to the calculated collinear order, which may well not be the real one, and another order would have others.", "The couplings are from the energies of collinear orders, with the relaxed crystal held. 14 runs were made, in cells of up to 36 atoms. The k-meshes have 12 to 32 points.", "The model leaves out anisotropy, which can hold a collinear order against a small gain.", "The Curie–Weiss temperature is much rougher than an ordering temperature, and can have the wrong sign where couplings compete.", "A coupling's neighbours are the number of such pairs that an atom of its first site has, on average.", "With the same couplings, quantum spins S would have mean-field and Curie–Weiss temperatures (S + 1)/S times as large as these classical ones.", "With a U the couplings and magnons may still be too strong. Classical spins order too low, which can hide that in the temperature.", "The remaining notes are on the crystal's structure and ground state.", "In our tests on five chlorides and bromides, the gap in r²SCAN with a U was up to 1.5 eV too narrow.", "r²SCAN+U+rVV10 can choose the wrong magnetic order, or give one to a crystal that really has none."], "caution": "Some of these results are doubtful; see the notes after them.", "values": {"neel_temperature_K": null, "mean_field_temperature_K": null, "curie_weiss_temperature_K": -1.5, "model_keeps_the_order": false, "magnon_bandwidth_meV": null, "mean_spins_with_what_they_induce_μB": {"Cr": 3.0}, "chief_couplings": [{"pair": "Cr–Cr", "distance_Å": 6.35, "neighbours": 2, "spins": "opposed", "J_meV": -0.19}, {"pair": "Cr–Cr", "distance_Å": 6.71, "neighbours": 6, "spins": "67% opposed", "J_meV": -0.01}, {"pair": "Cr–Cr", "distance_Å": 9.24, "neighbours": 6, "spins": "33% opposed", "J_meV": 0.01}]}, "structure": {"cell": {"a": 6.708, "c": 6.35}, "sites": [["Na", "1a", 0, 0, 0], ["Ba", "1d", "1/3", "2/3", 0.5], ["Cr", "1e", "2/3", "1/3", 0], ["Cl", "6l", 0.3732, 0.0544, 0.7827]], "relaxed_in": "r²SCAN+U+rVV10 (U = 1 eV on Cr)", "starting_structure": "a calculated one from the Alexandria database"}, "ground_state": {"method": "r²SCAN+U+rVV10", "program": "dft", "energy_above_hull_meV_per_atom": 67, "magnetic_order": "antiferromagnetic", "kind_of_order_is_decided_in_this_method": false}, "notes_on_the_results": {"notes": ["They are fitted to E = −Σ J e·e over pairs of unit vectors, so a positive J favours parallel spins. There are 4 couplings, out to 9.2 Å, which take in those of longer bonds. Of the couplings, 1 is too small to tell from none, and taken as none. The fit misses the energies by 0.00 meV per spin, where those energies span 0.41 meV per spin.", "All of one atom's couplings add up to: Cr +0.42 meV. In such a sum each counts as positive where it favours this order. In the model, parallel spins lie 0.41 meV per spin above this order, with the structure held.", "Cooled in UppASD, the model ends in a spiral or canted state, 0.01 meV per spin below this order. That gain is 5.1% of the cooled state's energy. In that state the Cr–Cr pairs at 6.71 Å that are parallel in this order have a mean cosine of −0.50, and the Cr–Cr pairs at 9.24 Å that are opposed in this order have a mean cosine of +0.62.", "In a classical Monte Carlo (UppASD) the cooled state orders at 0.67 K, against 1.7 K in mean field. Since that state isn't the collinear order that was calculated, neither of its temperatures is given as a value.", "The remaining notes are on the crystal's structure and ground state.", "The magnetic order is undecided, since the lowest states are too close to rank with confidence.", "The gap depends on the order: in r²SCAN+U+rVV10 and on the same k-points, another state, with a net moment of 3.0 μB per formula unit, has a gap that is 0.13 eV narrower."]}, "run_times": {"this_property": ["r²SCAN+U+rVV10 single point, 10 runs (spin-polarised): from 14 s (18 atoms, 24 k-points) to 49 s (36 atoms, 12 k-points) on 16 vCPUs (Intel Xeon), summing to 4.4 min.", "r²SCAN+U+rVV10 single point, 4 runs (18 atoms, spin-polarised): from 23 s (32 k-points) to 32 s (18 k-points) on 4 vCPUs (Intel Xeon), summing to 1.9 min.", "UppASD, classical Heisenberg Monte Carlo temperature scan with the model's ground state (2 spins and 14 couplings per cell, supercells of some thousands of spins): 34 s on 16 vCPUs (Intel Xeon).", "Together these used 87 vCPU-minutes."]}}